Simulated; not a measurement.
{"material": "amorphous As₄₃Sb₉Se₄₈", "family": "chalcogenide glasses", "design": {"Ge": 0, "As": 43, "Sb": 9, "Si": 0, "Ga": 0, "chalcogens": {"Se": 100}}, "nominal_atomic_percent": {"As": 43, "Sb": 9, "Se": 48.0}, "method": "A learned potential (a NEP fitted to r²SCAN-D3) cooled 16 melts of about 400 atoms from 1400 K at 0.5 K/ps in LAMMPS. The melts were cooled under 0.1 GPa, which was then released. The densities and neighbours are the potential's, at 300 K, over the 16 that stayed amorphous. The mean coordination counts an atom's neighbours, which lie within 1.18 times the sum of the covalent radii. The neighbours are counted in the same way. The rest are means over small cells, which the potential quenched faster. r²SCAN-D3 in the DFT code relaxed the atoms without spin, in a cell whose volume the potential had set, and HSE06 was run on the result. A gap lies between a cell's highest filled and lowest empty levels at Γ. The gap without tail states leaves about four orbitals per hundred atoms out of each band. The formation energy is from the elements' crystals, with no correction. The quench is many orders of magnitude faster than any real melt's, and the glass has no hydrogen or pores, so a deposited film may be denser or lighter. This composition may crystallise or unmix when it is really melted. In tests r²SCAN-D3 lowered the potential's resting cells by 20 to 75 meV/atom, so the potential's structures are approximate. No glass with Sb and without Ge was compared with measurements. In such selenides this potential has given Sb four Se at 2.72 Å, where measured Ge–Ga–Sb–Se glasses have three at 2.58 Å, so this network may be its artefact.", "check_against_measurements": {"summary": "This method's density was compared with 44 bulk chalcogenide glasses. It was 5% low on average and 12% low at worst, and a change between any two was off by 4.4% (root mean square). Between like glasses of one series it did no better than keeping the volume of an atom constant. The error follows the composition, for a reason that is unchecked. Ge–As–Se glasses with at most 25% Ge and at least 60% Se were 6 to 10% too light and GeS₂ 12%, while selenides with 33 to 40% Ge were within 2%, glasses with Ga within about 3%, and tellurides 0 to 5% too light. The number density is the same quantity over the known mean mass, so it has the same errors. No deposited film was compared, and nor was any gap, formation energy or coordination number.", "properties": {"density": {"bar": "met", "least_change_taken_as_resolved": "13%"}, "number density": {"bar": "met", "least_change_taken_as_resolved": "13%"}}}, "density_g_per_cm3": {"mean": 4.469, "standard_error": 0.009}, "atoms_per_nm3": {"mean": 33.192, "standard_error": 0.067}, "mean_coordination": {"mean": 2.543, "standard_error": 0.003}, "formation_energy_ev_per_atom": {"mean": -0.027, "standard_error": 0.003}, "r2scan_gap_ev": {"mean": 0.883, "standard_error": 0.096}, "r2scan_gap_without_tail_states_ev": {"mean": 1.564, "standard_error": 0.045}, "hse06_gap_ev": {"mean": 1.266, "standard_error": 0.106}, "hse06_gap_without_tail_states_ev": {"mean": 2.01, "standard_error": 0.046}, "each_glass_density_g_per_cm3": [4.411, 4.492, 4.491, 4.43, 4.52, 4.516, 4.458, 4.437, 4.403, 4.435, 4.499, 4.482, 4.483, 4.47, 4.497, 4.479], "neighbours": {"As": {"As": {"number": 1.321, "distance_angstrom": 2.518}, "Sb": {"number": 0.044, "distance_angstrom": 2.744}, "Se": {"number": 1.647, "distance_angstrom": 2.426}}, "Sb": {"As": {"number": 0.21, "distance_angstrom": 2.744}, "Se": {"number": 2.884, "distance_angstrom": 2.647}}, "Se": {"As": {"number": 1.475, "distance_angstrom": 2.426}, "Sb": {"number": 0.541, "distance_angstrom": 2.647}, "Se": {"number": 0.003, "distance_angstrom": 2.33}}}, "small_cells": {"asked": 6, "relaxed": 6, "with_hse06": 6, "whose_relaxation_ended_early": 0, "with_crystalline_order": 0}, "run_times": ["a learned potential's quench at 0.5 K/ps in LAMMPS, 4 melts to a run, 4 runs (400 atoms): 5,209 to 5,247 s each on 4 vCPUs (AMD EPYC).", "a learned potential's quench of 6 small cells in LAMMPS (81 atoms): 225 s on 4 vCPUs (Intel Xeon).", "r²SCAN-D3 relaxation, 6 runs (80 to 81 atoms): 125 to 494 s each on 16 vCPUs (AMD EPYC, Intel Xeon).", "r²SCAN-D3 single point, 6 runs (80 to 81 atoms): 10 to 29 s each on 16 vCPUs (AMD EPYC, Intel Xeon).", "HSE06 single point, 6 runs (80 to 81 atoms): 29 to 64 s each on 16 vCPUs (AMD EPYC, Intel Xeon)."]}